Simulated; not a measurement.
{"formula": "MgNi2Ge", "space_group": "Cmcm", "property": "optical response and colour of a metal", "method": {"name": "r²SCAN", "program": "dft", "known_error": "In our tests on 21 metals, its reflectance near 633 nm missed the measured one by 4 percentage points in the median, but by 19 to 28 in copper, TiN and AuAl₂, and in an earlier test by 38 in VN."}, "notes": ["The spectrum is that of independent particles, without local fields or spin–orbit coupling. The free electrons' damping isn't calculated, but taken as 0.1 eV. The transitions between bands are smeared by 0.1 eV, and their lifetimes, which would smooth peaks and dips, are left out.", "A reflectance is a flat surface's at normal incidence, and the colour is that of its mirror reflection in daylight. They and ε are means over polarisations. The film is free-standing and has that mean ε, and the sunlight is AM1.5G. The sphere is far smaller than the wavelength, and a value for a range is a mean over photon energy.", "The lowest plasmon is taken as the first energy at which ε₁ rises through zero with an ε₂ under 2, or under 5 if that zero is sharp. The strongest peak of energy loss can lie far higher. Over 8 eV ε₁ often grazes zero, so the plasmon can be many eV wide, and another zero could have counted. Its energy hasn't been tested against measurement."], "caution": "The crystal's structure or ground state is in some doubt; see the notes after the results.", "structure": {"cell": {"a": 3.149, "b": 10.092, "c": 6.82}, "sites": [["Mg", "4c", 0, 0.0292, 0.25], ["Ni", "8f", 0, 0.3618, 0.0445], ["Ge", "4c", 0, 0.758, 0.25]], "relaxed_in": "r²SCAN", "starting_structure": "a calculated one from the Alexandria database"}, "values": {"unscreened_plasma_energy_of_free_electrons_eV": 4.27, "least_unscreened_plasma_energy_over_polarisations_eV": 3.35, "polarisation_of_plasmon_and_onset": "along a", "lowest_plasmon_eV": 16.72, "interband_onset_eV": null, "reflectance_percent": {"450 nm": 43, "550 nm": 55, "633 nm": 55, "650 nm": 55}, "permittivity_at_633_nm": {"ε1": -1.7, "ε2": 20}, "interband_ε2": {"0.5 eV": 44, "0.75 eV": 33, "1 eV": 34, "1.25 eV": 31, "1.5 eV": 23, "2 eV": 20, "3 eV": 11, "5 eV": 7.7}, "plasmonic_quality_−ε1/ε2_at_633_nm": 0.09, "colour_CIELAB": {"L*": 78, "a*": -2, "b*": 11, "C*": 11}, "sunlight_absorbed_by_an_opaque_piece_percent": 43, "daylight_through_a_10_nm_film_percent": 27, "width_of_hyperbolic_range_eV": 0.0, "absorption_of_a_small_sphere_in_water_um2_per_um3": {"400 to 700 nm": 18, "700 to 1350 nm": 5.5}, "mean_interband_ε2_from_800_to_2500_nm": 32}, "ground_state": {"method": "r²SCAN", "program": "dft", "energy_above_hull_meV_per_atom": 106, "magnetic_order": "none"}, "notes_on_the_results": {"notes": ["The free electrons' plasma energy is 4.27 eV (5.2 along a, 3.4 along b and 4.1 along c). The plasmon is given for light polarised along a, where the crystal conducts best. That polarisation's ε₁ first rises through zero at 3.40 eV, but with an ε₂ of 8.7 that is too damped to count as a plasmon. The lowest zero that is sharp, or has little loss, is the plasmon at 16.72 eV.", "Up to 8 eV, the mean ε₂ of the transitions between bands has a local peak of 13 at 4.0 eV. For light polarised along a, the ε₂ of the transitions between bands is already over 1 at 0.3 eV, the lowest energy that is looked at, so no onset is given. A clear window, in which it stays under 1 just above the plasmon, is looked for only where the plasmon lies under 5 eV.", "At 633 nm, by axis, ε is −8.5 + 16i along a, 2.4 + 13i along b and 0.89 + 30i along c. Depending on the polarisation, it reflects 63% along a, 43% along b and 60% along c, a contrast of 19 points by the unrounded values.", "The absorption of a small sphere of it in water has no strong, clear peak between 0.5 and 5 eV, but rises to 66 μm² per μm³ by 5 eV. The sphere's plasmon needs ε₁ near −3.5 and a small ε₂.", "From 0.81 eV to 4.16 eV, ε₁ is negative for one polarisation and positive for another, and that is the widest of several such stretches. But to count as hyperbolic it has to be larger in size than ε₂ in both, and no such range is 0.05 eV wide. Within that stretch it comes nearest at 2.60 eV, where ε is −1.4 + 9.4i along a, 3.5 + 8.6i along b and −5.2 + 13i along c.", "The remaining notes are on the crystal's structure and ground state.", "Another structure of this formula, one built by analogy with a form of SrNi₂Ge, in space group P6_3/mmc, lies 48 meV per atom below the crystal."]}, "run_times": {"this_property": ["r²SCAN single point with independent-particle optics (8 atoms, 600 k-points, 300-point k-mesh for the optics, 116 bands, k·p interpolation between the k-points): 3.1 min on 4 vCPUs (Intel Xeon)."]}}